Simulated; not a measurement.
{"formula": "Sr2PdSn8", "space_group": "P4/mmm", "property": "electric field gradients and quadrupole couplings", "method": {"name": "r²SCAN", "program": "dft", "known_error": "In our tests on 74 crystals, 83 quadrupole couplings of various elements lay typically 10% from the measured ones, and within 25% four times in five, though small ones can be far off."}, "notes": ["Spin–orbit coupling is left out, which can move the gradients at and beside Sn. In our tests it moved some heavy elements' by next to nothing, and Bi's in Bi₂Se₃ by over half.", "The remaining notes are on the crystal's structure and ground state.", "r²SCAN puts grey tin, the reference for Sn, about 0.1 eV per atom too far below white tin, the metal (against the real difference in Mehl et al., arXiv:2010.07168). So a metal's formation energy can be about 0.1 eV too high for each Sn atom, as our fit to measured intermetallics also finds, with a wide scatter. That changes its energy above the hull only where elemental Sn is a competing phase."], "caution": "Some of these results are doubtful; see the notes after them.", "structure": {"cell": {"a": 4.836, "c": 12.653}, "sites": [["Sr", "2g", 0, 0, 0.3089], ["Pd", "1a", 0, 0, 0], ["Sn", "2e", 0, 0.5, 0.5], ["Sn", "2h", 0.5, 0.5, 0.3082], ["Sn", "4i", 0, 0.5, 0.1201]], "relaxed_in": "r²SCAN", "starting_structure": "a calculated one from the Alexandria database"}, "values": {"sites": null}, "ground_state": {"method": "r²SCAN", "program": "dft", "energy_above_hull_meV_per_atom": 105, "magnetic_order": "none"}, "notes_on_the_results": {"notes": ["The gradients are for atoms at rest. Vzz is the tensor's principal value of largest size, in 10²¹ V/m², and η its asymmetry. C_Q is the size of eQVzz/h, for ¹⁰⁵Pd, which has spin 5/2 and Q = +660 mb (Stone, IAEA, INDC(NDS)-0833, 2021). A site's number counts its element's sites in the structure's order. None is given as a value, since a gradient at Pd didn't settle.", "The gradient at Pd didn't settle, since its Vzz of about +0.13 changes by 0.38 on a coarser mesh of k-points.", "Vzz at other sites: Sr +0.61, Sn1 +13.9, Sn2 +15.4, Sn3 +12.1.", "At another element's site that isn't called unsure, a coarser mesh of k-points may change the gradient by up to a quarter, or by 0.04 × 10²¹ V/m² where it is small."]}, "run_times": {"this_property": ["r²SCAN single point with electric field gradients (11 atoms, 845 k-points): 11 s on 16 vCPUs (AMD EPYC).", "r²SCAN single point with electric field gradients (11 atoms, 300 k-points): 24 s on 4 vCPUs (AMD EPYC).", "Together these used 4.5 vCPU-minutes."]}}